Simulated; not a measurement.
{"formula": "Li2BaSnTe4", "space_group": "I-42m", "property": "relaxed structure and formation energy", "method": {"name": "r²SCAN+rVV10", "program": "dft"}, "notes": ["A learned potential took the relaxation's first steps, and DFT finished it. No distortion of lower symmetry was looked for, except any that an order of spins or orbitals brings, so the crystal may be unstable against one.", "The values with spin–orbit coupling rest on a further run, with no atom moved. All the others leave it out.", "The hull is built from a list of measured and predicted phases of these elements, in the same method. Most of those were relaxed by a learned potential and then loosely by DFT, which in a few left the potential's cell as it was.", "The formation energy is relative to bcc Li, bcc Ba, grey Sn and trigonal Te.", "Our list of phases has no other structure of this formula, so none was compared.", "Without spin–orbit coupling, a narrow gap in r²SCAN+rVV10 of a compound of Sb, Te, Hg or Tl can be too wide as well as too narrow."], "values": {"formation_energy_eV_per_atom": -1.063, "energy_above_hull_meV_per_atom": 2, "cohesive_energy_eV_per_atom": 3.43, "band_gap_eV": 0.81, "gap_is_direct": true, "least_direct_gap_eV": 0.81, "density_g_per_cm3": 4.88, "volume_Å3_per_atom": 33.21, "magnetic_order": "none", "formation_energy_with_spin_orbit_eV_per_atom": -1.058, "band_gap_with_spin_orbit_eV": 0.81, "least_direct_gap_with_spin_orbit_eV": 0.81, "dimensions_of_bonding": 3, "is_polar": false, "nearest_neighbours_Å": {"Sn–Te": 2.75, "Li–Te": 2.85, "Ba–Te": 3.57}, "neighbours": {"Li": "4 Te at 2.85 Å [LiTe₄, with angles of 93 and 153°]", "Ba": "8 Te (4 at 3.57 and 4 at 3.66 Å) [BaTe₈ triangular dodecahedron]", "Sn": "4 Te at 2.75 Å [SnTe₄ tetrahedron]", "Te": "1 Sn at 2.75 Å, 2 Li at 2.85 Å and 2 Ba at 3.57 and 3.66 Å"}, "lowest_mixture_of_other_formulas": [{"formula": "Ba2SnTe5", "space_group": "Pnma", "share_of_atoms": 0.5, "formation_energy_eV_per_atom": -1.176, "structure_is_from": "the Materials Project"}, {"formula": "Li2Te", "space_group": "Fm-3m", "share_of_atoms": 0.375, "formation_energy_eV_per_atom": -1.178, "structure_is_from": "the Materials Project"}, {"formula": "SnTe", "space_group": "Fm-3m", "share_of_atoms": 0.125, "formation_energy_eV_per_atom": -0.283, "structure_is_from": "the Materials Project"}], "energy_above_that_mixture_meV_per_atom": 2}, "structure": {"cell": {"a": 7.72, "c": 8.914}, "sites": [["Li", "4d", 0, 0.5, 0.25], ["Ba", "2a", 0, 0, 0], ["Sn", "2b", 0, 0, 0.5], ["Te", "8i", 0.2065, 0.2065, 0.3238]], "relaxed_in": "r²SCAN+rVV10", "before_relaxation": {"source": "a calculated one, made by putting other elements into a structure from the Materials Project or the Crystallography Open Database and relaxing it with the learned potential PET-OMat", "space_group": "I-42m", "cell": {"a": 7.744, "c": 9.205}, "sites": [["Li", "4d", 0, 0.5, 0.25], ["Ba", "2a", 0, 0, 0], ["Sn", "2b", 0, 0, 0.5], ["Te", "8i", 0.2063, 0.2063, 0.3236]]}}, "notes_on_the_results": {"notes": ["Through its 4 Te, Li shares edges with 4 Ba, and corners with 4 Li (Li–Te–Li 147°) and 4 Sn. Through its 8 Te, Ba shares edges with 8 Li and 2 Sn, and corners with 8 Ba and 4 Sn. Through its 4 Te, Sn shares edges with 2 Ba, and corners with 8 Li and 4 Ba.", "The relaxed crystal is itself among the listed phases, one from our own calculations.", "No moments survive from a start with parallel spins.", "The band gap is direct, at the zone-boundary point k = (0, 0, 1). Here k is in the reciprocal axes of the conventional cell."], "on_the_method": {"known_error": "On compounds with a large volume per atom in our tests, it missed measured formation enthalpies by 0.06 eV per atom and volumes by 1.7% on average. Its competing phases and elements may have used any of our builds. Put on one zero, their energies agreed within 0.13 meV per atom in nine of ten, but about one magnetic run in fifty ended in another state."}}, "run_times": {"relaxation_and_ground_state": ["The learned potential PET-MAD, first guess at the structure, which DFT may not use (8 atoms): 16 s on 4 vCPUs (AMD EPYC).", "r²SCAN+rVV10 single point, 3 runs (8 atoms): from 4 s (75 k-points) to 9 s (45 k-points, spin-polarised) on 4 vCPUs (AMD EPYC 9R45), summing to 20 s.", "r²SCAN+rVV10 relaxation (8 atoms, 45 k-points, 6 steps): 16 s on 4 vCPUs (Intel Xeon 6975P-C).", "r²SCAN+rVV10 single point with band energies, 2 runs (8 atoms, 5×5×5 k-mesh): 9 s (bands at 3 k-points) and 10 s (bands at 61 k-points) on 4 vCPUs.", "r²SCAN+rVV10+SOC single point with band energies (8 atoms, 75 k-points, bands at 8 k-points): 18 s on 4 vCPUs (AMD EPYC 9R45).", "Together these used 5.9 vCPU-minutes."]}}